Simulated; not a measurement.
{"formula": "Al4(P2S6)3", "space_group": "C2", "property": "point defect", "of": {"defect": "S vacancy", "site": ["S", "4c", 0.0773, 0.0158, 0.7556]}, "method": {"name": "DD-RSH-CAM supercell at one k-point, with the atoms held where r²SCAN+rVV10 left them after a search in PBEsol, and corrected for its size", "program": "VASP 6.6.1, with our DFT code for the band gap and the permittivities, and pydefect 0.10.1 for the correction", "known_error": "Seven anion vacancies' levels were 0.2 eV from measured ones on average."}, "notes": ["The remaining notes are on the crystal's structure and ground state.", "The gap in r²SCAN+rVV10 is typically 20 to 30% too narrow, by our tests."], "caution": "Some of these results are doubtful; see the notes after them.", "values": {"host_band_gap_eV": 3.7, "stable_charges": null, "transition_levels": [{"charges": "+2/+1", "above_valence_band_eV": 0.18, "below_conduction_band_eV": 3.52}, {"charges": "+1/0", "above_valence_band_eV": 0.62, "below_conduction_band_eV": 3.09}, {"charges": "0/-2", "above_valence_band_eV": null, "below_conduction_band_eV": null}]}, "structure": {"cell": {"a": 17.579, "b": 10.152, "c": 6.72, "beta": 106.93}, "sites": [["Al", "2a", 0, 0, 0], ["Al", "2a", 0, 0.3489, 0], ["Al", "4c", 0.1741, 0.5222, 0.0011], ["P", "4c", 0.015, 0.6827, 0.1686], ["P", "4c", 0.1462, 0.1757, 0.8327], ["P", "4c", 0.1881, 0.1874, 0.1693], ["S", "4c", 0.08, 0.8466, 0.2535], ["S", "4c", 0.0773, 0.0158, 0.7556], ["S", "4c", 0.0784, 0.1773, 0.2327], ["S", "4c", 0.0853, 0.5127, 0.2326], ["S", "4c", 0.087, 0.6712, 0.7557], ["S", "4c", 0.0859, 0.3555, 0.7675], ["S", "4c", 0.246, 0.3584, 0.2469], ["S", "4c", 0.2467, 0.1782, 0.7478], ["S", "4c", 0.2485, 0.5214, 0.7483]], "relaxed_in": "r²SCAN+rVV10", "starting_structure": "a calculated one from the Materials Project"}, "ground_state": {"method": "r²SCAN+rVV10", "program": "our DFT code", "energy_above_hull_meV_per_atom": 0, "magnetic_order": "none"}, "notes_on_the_results": {"notes": ["Charges from +2 to −2 were calculated, in a supercell of 56 atoms whose images lie 10.2 Å apart. There, at one mean-value k-point, away from Γ, VASP relaxed 17 defect structures with PBEsol, and then, with r²SCAN+rVV10, the best at each charge that the defect held. A relaxation stops, often at its first step in the second functional, once it is predicted to gain under 4 meV more in the first or 8 meV in the second, and that gain is counted. One that runs out of steps may have up to 50 meV left. The size correction (after Kumagai and Oba) uses a static permittivity of 4.6 to 11.2 by axis. Of three sites it is on the one that is lowest at a charge of 0, by 0.06 and 0.87 eV in PBEsol. Its other charges were started only there, and on another site its levels may differ. Of the nine sites that S has, only three were calculated.", "VASP then ran DD-RSH-CAM on five of the defect's structures and on the perfect cell, with the atoms held. Those are the states that were stable in r²SCAN or might become so, and the hybrid hasn't tested any other charge. The valence-band top is the perfect cell's highest level, moved by r²SCAN's step from its k-point to the true top, and the gap of 3.7 eV is DD-RSH-CAM's by our DFT code. DD-RSH-CAM's share of exact exchange falls from 100% at short range to 18% at long range, which is the inverse of the crystal's electronic permittivity, and is half way between at 0.4 Å.", "The study in r²SCAN has these doubts. At a charge of −2, but for the move of the conduction-band bottom to HSE06's, electrons are bound hardly more deeply than in the perfect crystal, if at all, and may lie on the host. So that charge isn't counted. Whether a charge more negative than 0 is stable isn't known, since that turns on an energy that this method can't give. The hybrid ran only on its structures, so a level beside a charge of −2 isn't settled here either.", "As the Fermi level rises through the gap, the defect's charge seems to go from +2 to +1, then 0, then −2. (+2/+1) lies 0.18 eV above the valence-band top and 3.52 eV below the conduction-band bottom. (+1/0) lies 0.62 eV above the valence-band top and 3.09 eV below the conduction-band bottom. (0/−2) isn't settled, and came out 2.76 eV above the valence-band top and 0.94 eV below the conduction-band bottom. It takes more than one electron at once (negative U), and there the charge −1 lies 0.32 eV higher.", "Counting from the valence-band top, the study from r²SCAN+rVV10's energies, in HSE06's gap of 3.2 eV, has (+1/0) at 0.48 eV; (0/−2) at 2.47 eV. That puts (+1/0) 2.72 eV and (0/−2) 0.73 eV below HSE06's conduction-band bottom. Not all of that study's levels are settled.", "At a charge of 0, its nearest P (at first 2.00 Å away) moves about 0.25 Å inwards, and its nearest Al (at first 2.42 Å away) moves about 0.4 Å outwards. At a charge of +1, with one unpaired electron and 47% of the atoms' spin on one S, its nearest P (at first 2.00 Å away) moves about 0.05 Å inwards, and its nearest Al (at first 2.42 Å away) moves about 0.4 Å outwards. At a charge of −2, its nearest P (at first 2.00 Å away) moves about 0.15 Å inwards, and its nearest Al (at first 2.42 Å away) moves about 0.3 Å outwards. At a charge of +2, its nearest P (at first 2.00 Å away) moves about 0.4 Å outwards, and its nearest Al (at first 2.42 Å away) moves about 0.4 Å outwards.", "At a charge of +2, DD-RSH-CAM leaves a force of 0.7 eV/Å, net of any in the perfect cell, on an atom, so that state might gain up to some tenths of an eV by relaxing.", "That near the valence-band top, and at so high a charge, (+2/+1) may not lie in the gap at all, given the error of the correction for the cell's size."]}, "run_times": {"this_property": ["Our DFT code, r²SCAN DFPT permittivity and Born charges with their ground state (28 atoms, 32 k-points, further k-points of its own for the field's response): 67 s on 16 vCPUs (AMD EPYC).", "Our DFT code, RPA@r²SCAN dielectric matrix at one q-point with its ground state (28 atoms, 2 k-points, 2,393 empty bands, 100 eV screening cutoff): 2.8 min on 16 vCPUs (AMD EPYC).", "Our DFT code, DD-RSH-CAM single point (28 atoms, 30 k-points): 3.4 min on 32 vCPUs (AMD EPYC).", "Our DFT code, DD-RSH-CAM's screened stand-in single point with band energies (28 atoms, 30 k-points, bands at 3 k-points): 3.8 min on 32 vCPUs (AMD EPYC).", "Our DFT code, r²SCAN single point (28 atoms, 24 k-points): 21 s on 4 vCPUs (AMD EPYC).", "Our DFT code, r²SCAN single point (28 atoms, 60 k-points): 12 s on 16 vCPUs (AMD EPYC).", "Our DFT code, r²SCAN single point with band energies, 3 runs (28 atoms): from 12 s (24 k-points, bands at 17 k-points) to 31 s (24 k-points, bands at 67 k-points) on 16 vCPUs (AMD EPYC), summing to 55 s.", "Our DFT code, HSE06 single point with band energies (28 atoms, 30 k-points, bands at 3 k-points): 3.5 min on 32 vCPUs (AMD EPYC).", "Our DFT code, r²SCAN DFPT Γ-point phonons, permittivity and Born charges with their ground state (28 atoms, 32 k-points, further k-points of its own for the field's response): 3.2 min on 16 vCPUs (AMD EPYC).", "pydefect, finite-size charge corrections, 20 runs: 1 to 3 s each on 4 vCPUs, summing to 45 s.", "Its runs, timed or not, include those on the perfect crystal, and the semilocal search for the defect's structures."]}}